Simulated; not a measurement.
{"film": "amorphous In–Ga oxide (In:Ga = 2:1)", "defect": "two H in an oxygen vacancy", "method": "Plane-wave PAW DFT in VASP 6.6.1, with the potentials In_d, Ga_d_GW, Zn, O and H, at 450 eV, in a periodic amorphous cell of about 72 metal atoms, made self-consistent at the one k-point (¼, ¼, ¼). Each run begins with a rough one in PBEsol, which in a charged cell gives a BRMIX warning, as it starts from neutral atoms. Every run is a single point at a structure that r²SCAN relaxed in our DFT code, in a cell that a learned potential had quenched. A defect's structure is a minimum from a search about one site. It needn't be the lowest there, nor its charge the stable one. The cell has one defect for about 100 O, and a uniform background cancels any charge. Its O are matched to the perfect film's by the least movement, which also names any vacant site, and a distance from the defect is from the nearest of that site and its H. r²SCAN and LAK are meta-GGAs, and HSE06 is a screened hybrid. A quadrupole coupling, as NMR sees it, is C_Q = eQV_zz/h, where V_zz is the largest principal value in size of the electric field gradient at the nucleus, with the atoms at rest and no spin. η is that tensor's asymmetry, from 0 to 1, and near 1 the sign of C_Q means little. Q is 2.85783 for ²H, −25.58 for ¹⁷O, 772 for ¹¹⁵In, 107 for ⁷¹Ga and 122 for ⁶⁷Zn, in mb (Pyykkö, Mol. Phys. 116, 1328, 2018), the last good to 8%. The cores are frozen, so their polarisation is left out. The atoms described are any H, any hydroxyl's O, the nearest metal to any H on metal and, where electrons are trapped, the nearby metal or pair of metals whose spheres gain most s electrons in r²SCAN. Beside an H, those must also match the metals that hold the electrons in our DFT code. If that leaves no O or no metal, the most changed one is added, which is that within 4 Å whose 1s level the defect moves most, up or down. In, Ga and Zn count as bonded to O within 2.65, 2.35 and 2.5 Å, and to H within 2.45, 2.2 and 2.25, and H to O within 1.3.", "film's_making": "The film is modelled by 8 cubic, periodic and stoichiometric cells of 180 atoms, with no surface and no hydrogen of their own. A learned potential cooled each from a melt, at 10 K/ps from 1,900 to 700 K, at no pressure. r²SCAN relaxed the cells to zero pressure, though a cube keeps a shear stress of about 1 GPa, and aged them: it put a vacancy (neutral, and +2) or a proton at each O, or a hydride beside each metal atom, relaxed, undid that and relaxed again, and kept any form that was over 0.04 eV lower with no O–O or metal–metal bond. A wider search can still find lower ones. A sputtered or ALD film isn't made so, and its structure may differ.", "known_errors": "Against PySCF's r²SCAN with all electrons in 11 small molecules, the gradients at In, Ga and Zn were on average 10 to 12% too small with the usual potentials, and 2 to 4% with semicore ones, which free the next s and p shells. With either they were about 4% too small at O, and 3% too large at H. In four cells of amorphous InGaZnO₄, semicore potentials raised In's by 10%, Ga's by 9% and Zn's by 4%. No value here is corrected for that. In five defects' cells with the usual potentials, a cutoff of 600 eV or four k-points moved an element's in r²SCAN by under 1% on average. No larger cell was tried, and no second code has repeated a film.", "lab_check": "Against seven measured couplings of Zn, Ga and O in crystalline oxides and hydroxides, r²SCAN's median miss was 20%, which misses our bar of 15%, LAK's 20% and HSE06's 18%. r²SCAN's were 20 to 26% too small at three Ga, 43% at the one Zn, and up to 17% too large at three O. With semicore potentials, which we tried afterwards, its median miss was 18%. We found none at In or H, or in a film.", "series": "Quadrupole couplings: pairs of H in oxygen vacancies in amorphous In–Ga oxide (In:Ga = 2:1)", "cell": {"name": "cell 2, site 149", "atoms_with_no_defect": "In48 Ga24 O108", "side_Å": 13.15, "film's_density_g/cm³": 6.44}, "charge": "0", "hydrogen_is": "two H on metals", "metals_about_the_vacant_site_in_the_perfect_film": "In4", "atoms_within_4_Å_of_the_defect_or_described_below,_by_their_numbers_in_this_cell,_xyz_in_Å": "the vacant site: -0.03 -0.32 -0.03; H 179: 0.00 0.00 0.00; H 180: -1.40 -1.97 -0.78; In 5: 1.55 1.03 0.14; In 32: 0.38 -2.64 -1.19; In 20: -1.02 0.71 -1.73; In 34: -1.47 -1.91 1.36; In 42: -3.63 -1.53 -1.12; O 161: -3.28 -2.68 0.57; O 107: 0.45 -2.59 0.93; O 164: 0.12 -0.92 -2.56; O 167: 0.27 2.39 -1.12; O 80: -2.61 -0.60 -2.79; In 19: -1.44 -2.21 -3.53; O 96: -2.79 0.65 -0.51; O 108: 0.76 2.22 1.77; O 90: 2.47 -0.05 -1.66; O 142: -3.11 -3.37 -2.83; O 95: -0.06 -3.63 -3.02; O 145: -2.11 -0.15 2.28; O 149: 3.01 -0.44 0.97; O 125: 0.64 -0.51 3.11; O 84: 0.37 -4.86 -0.67; In 44: -0.76 1.26 3.14; In 21: 2.04 -1.94 2.26; O 144: -2.69 -5.28 -0.05; O 137: -2.00 2.54 1.70; In 0: -0.54 3.69 0.69; O 73: 2.51 -3.07 -1.04; Ga 50: 1.81 -0.49 -3.45; In 7: -0.84 -5.52 0.93", "nuclei": [{"nucleus": "²H of atom 179", "is": "an H on metal", "neighbours_(and_how_many_O_each_metal_has)": "In at 1.86 Å (5 O), In at 2.13 Å (5 O); nearest O at 2.65 and 2.73 Å", "C_Q_MHz": {"r²SCAN": 0.036, "LAK": 0.037, "HSE06": 0.037}, "η": {"r²SCAN": 0.61, "LAK": 0.62, "HSE06": 0.62}}, {"nucleus": "²H of atom 180", "is": "an H on metal", "neighbours_(and_how_many_O_each_metal_has)": "In at 1.95 Å (5 O), In at 2.14 Å (4 O), In at 2.30 Å (6 O); nearest O at 2.41 and 2.57 Å", "C_Q_MHz": {"r²SCAN": 0.03, "LAK": 0.031, "HSE06": 0.031}, "η": {"r²SCAN": 0.97, "LAK": 0.98, "HSE06": 0.95}}, {"nucleus": "¹⁷O of atom 96", "is": "the most changed O within 4 Å", "neighbours_(and_how_many_O_each_metal_has)": "In at 2.14 Å (7 O), In at 2.15 Å (5 O), In at 2.21 Å (6 O), In at 2.41 Å (6 O)", "from_the_defect_Å": 2.91, "in_the_perfect_film": "In at 2.05 Å (6 O), In at 2.08 Å (6 O), In at 2.10 Å (6 O)", "moved_from_there_Å": 0.45, "in_the_perfect_film_in_r²SCAN": {"C_Q_MHz": 5.34, "η": 0.48}, "C_Q_MHz": {"r²SCAN": 3.89, "LAK": 3.67, "HSE06": 4.08}, "η": {"r²SCAN": 0.34, "LAK": 0.31, "HSE06": 0.36}}, {"nucleus": "¹¹⁵In of atom 5", "is": "the nearest metal to an H on metal", "neighbours": "O at 2.17, 2.23, 2.23, 2.25 and 2.29 Å; H at 1.86 Å; nearest metal In at 3.19 Å", "from_the_defect_Å": 1.86, "in_the_perfect_film": "O at 2.08, 2.12, 2.24, 2.25, 2.25 and 2.35 Å; nearest metal In at 3.24 Å", "moved_from_there_Å": 0.06, "in_the_perfect_film_in_r²SCAN": {"C_Q_MHz": 197, "η": 0.34}, "C_Q_MHz": {"r²SCAN": 132, "LAK": 132, "HSE06": 138}, "η": {"r²SCAN": 0.65, "LAK": 0.67, "HSE06": 0.63}}, {"nucleus": "¹¹⁵In of atom 32", "is": "the nearest metal to an H on metal", "neighbours": "O at 2.12, 2.13, 2.18, 2.22 and 2.28 Å; H at 1.95 Å; nearest metal Ga at 2.95 Å", "from_the_defect_Å": 1.95, "in_the_perfect_film": "O at 2.17, 2.18, 2.24, 2.26, 2.26, 2.40 and 2.42 Å; nearest metal Ga at 2.94 Å", "moved_from_there_Å": 0.28, "in_the_perfect_film_in_r²SCAN": {"C_Q_MHz": -184, "η": 0.75}, "C_Q_MHz": {"r²SCAN": 218, "LAK": 216, "HSE06": 230}, "η": {"r²SCAN": 0.71, "LAK": 0.71, "HSE06": 0.73}}], "other_atoms_within_4_Å": {"columns": "the atom (and its neighbours), its distance from the defect in Å, C_Q in MHz in the perfect film in r²SCAN, the same here in r²SCAN, LAK and HSE06, and η here in r²SCAN", "rows": ["In 20 (5 O and 1 H, was 6 O) 2.13 212 -131 -129 -138 0.74", "In 34 (4 O and 1 H, was 6 O) 2.14 -171 205 202 218 0.82", "In 42 (6 O and 1 H, was 6 O) 2.30 196 -264 -263 -280 0.54", "O 161 (In2Ga, was In3) 2.41 5.23 6.56 6.18 6.79 0.17", "O 107 (In3, was In3Ga) 2.51 2.70 3.83 3.51 4.08 0.68", "O 164 (In3Ga) 2.57 2.41 2.28 2.17 2.38 0.79", "O 167 (In4, was In5) 2.65 -2.27 -1.75 -1.57 -1.89 0.40", "O 80 (In3Ga) 2.72 -1.94 -2.02 -1.94 -2.10 0.79", "In 19 (5 O) 2.77 160 199 197 208 0.50", "O 108 (In4) 2.94 -2.02 -1.55 -1.51 -1.58 0.38", "O 90 (In3Ga) 2.98 2.28 1.93 1.86 1.95 0.48", "O 142 (In3Ga) 3.02 -3.42 -3.96 -3.65 -4.20 0.56", "O 95 (In3) 3.10 4.31 4.82 4.44 5.05 0.60", "O 145 (In3Ga) 3.11 1.27 -2.51 -2.41 -2.57 0.93", "O 149 (In4) 3.19 1.91 2.60 2.57 2.64 0.39", "O 125 (In3Ga, was In4Ga) 3.21 -0.71 1.98 1.86 2.05 0.74", "O 84 (In3Ga) 3.39 3.62 2.88 2.72 3.00 0.45", "In 44 (7 O, was 6 O) 3.46 -234 -140 -140 -147 0.61", "In 21 (6 O) 3.49 -160 -86 -86 -91 0.34", "O 144 (In3Ga) 3.63 3.38 2.55 2.39 2.64 0.85", "O 137 (In3Ga, was In2Ga) 3.65 3.72 -2.97 -2.82 -3.12 0.61", "In 0 (7 O) 3.79 -275 235 233 246 0.63", "O 73 (In3Ga) 3.88 -1.65 -1.63 -1.54 -1.74 0.10", "Ga 50 (5 O) 3.88 8.1 6.4 6.4 6.6 0.22", "In 7 (5 O) 3.98 290 277 273 291 0.43"]}, "run_times": ["r²SCAN ground state, with core levels and field gradients, in VASP, 2 runs (180 to 181 atoms): 709 to 943 s each on 16 vCPUs (AMD EPYC, Intel Xeon).", "LAK ground state, with core levels and field gradients, in VASP (181 atoms): 831 s on 16 vCPUs (AMD EPYC).", "HSE06 ground state, with core levels and field gradients, in VASP (181 atoms): 2,388 s on 16 vCPUs (AMD EPYC)."]}